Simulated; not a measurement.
{"step": "CN* → C* + N*", "covered_by": "O*, 10 in the cell, or 10.7 a nm²", "face": "NiAl(110)", "about": "Part of a network of reactions for the thermal atomic layer deposition of NiAl on itself. The slab was cut from the crystal at rev-vdW-DF2's lattice (a = 2.881 Å), and is 6.2 Å thick, with its lowest 50% of atoms held and Al and Ni outermost. In rev-vdW-DF2 it had the lowest surface energy of 8 endings of 5 low-index faces that aren't polar, each in its smallest cell, at chemical potentials midway between those of the film's equilibria with its two neighbouring solids. In rev-vdW-DF2's tests of this slab with Cl, CO and an adatom, a finer k-mesh than the energies' moved an energy of adsorption by up to 0.02 eV (1.2%), a wider cell (where the site was the same) by 0.01 eV (1.1%), and more held layers by 0.04 eV (2.9%), where the percentages are of those energies' mean size.", "method": "Plane-wave PAW DFT in our DFT code. rev-vdW-DF2 made the structures and vibrations, from starts that learned potentials proposed, and r²SCAN+rVV10, optB88-vdW and RPBE are single points on those structures. optB88-vdW is close kin to rev-vdW-DF2, so their agreement shows little. RPBE has no dispersion, so it binds large fragments too weakly, to the slab and to each other. A star marks what is adsorbed. Energies are electronic, with no zero-point energy unless they say so. PET-MAD ran with D3 dispersion. The slab is Al32Ni32, with its lowest 32 atoms held, in a cell of 0.94 nm² by 20 Å, with a dipole correction. Its k-mesh is 2×2 shifted for structures and 3×3 for energies, which are extrapolated from a Gaussian smearing of 0.2 eV. Each energy had a search for lower electronic states. rev-vdW-DF2's also tested for a magnet, and the other methods have spin only where it found one. In a bond or a structure the slab's atoms are marked (s) and the layer's (l), and z is from the slab's highest atom under the layer alone. Atoms count as bonded within 1.22 times the sum of their covalent radii plus 0.1 Å, and hollows of different stacking aren't told apart. Wavenumbers are with the slab held still, so by the reduced mass the stretch of a bond to one of its atoms is too low, by up to about half where that atom is much the lighter. The layer is held still too, so the stretch of a heavy atom's bond to one of its light atoms can be several times too low. The layer's copies are spectators, and whatever the equation names is added to them. Every structure has that same count, which stay whole on the slab but are arranged anew, and its energy is taken against the layer alone, as its own search arranged it, which needn't be the lowest way. What is added can squeeze the spectators into the rest of a small cell, which can cost more than on a wide face at this coverage. Only a metal atom that is added, bare or in a complex, may bond to spectators, and not if one of its ligands is their like. Any other bond to one counts as another species, and so as another step. Whether such a layer would form, or last at a process's temperature, isn't tested here. Each reactant and product is at its lowest found, in a cell of its own with the whole layer.", "the_layer_alone_in_rev-vdW-DF2": {"copies_by_their_bonds": {"O to 2 Al and 1 Ni": 8, "O to 2 Al": 2}, "it_rebuilds_the_face": "It moves atoms of the slab by up to about 1.0 Å."}, "search": "The learned potential PET-MAD began 18 scans and 40 guesses with the bonds half made, tried tops in 112 further arrangements of the spectators, and refined the lowest. DFT tried 1 of its lowest paths, and a lower one may exist. Moves between sites, of the spectators too, are taken to be faster than the step.", "known_errors": ["Against 15 barriers of small molecules on Ru, Rh, Ir and NiAl, derived from measurements (three are those of functionals that match molecular beams, one of them RPBE), the mean absolute error was 0.41 eV (46% of the mean size) in rev-vdW-DF2, 0.50 (55%) in r²SCAN+rVV10, 0.35 (39%) in optB88-vdW and 0.16 (18%) in RPBE. On average rev-vdW-DF2 put the 7 from the gas 0.56 eV (77%) too low, the 5 splittings on the surface 0.29 eV (31%) too low and the 3 recombinations 0.28 eV (22%) too high. In rev-vdW-DF2, 29 differences between them of over 0.2 eV (0.87 on average) were 58% off, and 86% had the right sign. So rev-vdW-DF2 missed our pass mark (0.2 eV and 25%, with differences under 50% off and 85% right in sign). RPBE met it. Trends between faces are barely tested. No measured case had a halogen, a precursor or a large ligand, or was on Mo or a silicide.", "That check is of clean faces. Among spectators only two values were checked, water's binding among O on Ru and CO's barrier to burning among O on Rh (with 0.44 of a layer, against the measured 0.5), and the mean absolute error was 0.18 eV (20% of the mean size) in rev-vdW-DF2, 0.33 (37%) in r²SCAN+rVV10, 0.18 (21%) in optB88-vdW and 0.27 (30%) in RPBE. These are too few for a pass.", "A lower arrangement may exist. A fragment that is no step's reactant has seldom had such a start.", "Of 161 random states and tops on covered faces, a search twice as long from another seed found one lower by over 0.1 eV for 29 (18%), by 1.12 eV at most, and only a higher one for 25. It found one for 1 of the 2 that had none.", "In 14 random cases with no spin in the narrower cells, VASP's r²SCAN+rVV10 gave the saddles' heights over their two ends within 0.008 eV of this program's on average (1.0% of their mean size), and 0.04 eV at worst."], "outcome": "The top is a saddle that was converged on DFT's forces, with a negative curvature along its mode. DFT relaxations from its two sides gave the structures before and after it. Those could stop at 0.05 eV/Å, so either may be a shelf and no true minimum.", "top_above_the_reactants_eV": {"covered": {"rev-vdW-DF2": 2.03, "r²SCAN+rVV10": 2.14, "optB88-vdW": 1.85, "RPBE": 2.34, "range": "0.49 eV, 23% of their mean size (0.29 eV without RPBE)"}, "clean": {"rev-vdW-DF2": 1.89, "r²SCAN+rVV10": 2.04, "optB88-vdW": 1.87, "RPBE": 1.99}}, "top_above_the_products_eV": {"covered": {"rev-vdW-DF2": 2.04, "r²SCAN+rVV10": 2.11, "optB88-vdW": 2.05, "RPBE": 2.12, "range": "0.08 eV, 4% of their mean size (0.07 eV without RPBE)"}, "clean": {"rev-vdW-DF2": 1.73, "r²SCAN+rVV10": 1.91, "optB88-vdW": 1.73, "RPBE": 1.63}}, "reaction_energy_eV": {"covered": {"rev-vdW-DF2": -0.02, "r²SCAN+rVV10": 0.03, "optB88-vdW": -0.2, "RPBE": 0.22, "range": "0.42 eV, 357% of their mean size (0.23 eV without RPBE)", "signs": "differ, but only by RPBE's"}, "clean": {"rev-vdW-DF2": 0.17, "r²SCAN+rVV10": 0.13, "optB88-vdW": 0.14, "RPBE": 0.37}}, "rise_of_the_top_from_the_clean_face_eV": {"rev-vdW-DF2": 0.4, "r²SCAN+rVV10": 0.29, "optB88-vdW": 0.23, "RPBE": 0.6, "range": "0.37 eV, 97% of their mean size (0.17 eV without RPBE)", "signs": "agree"}, "rates": {"about": "By transition-state theory, at kT/h over the highest in free energy of the top and the two sides, with no tunnelling, diffusion or count of equivalent paths. Where two fragments meet, a constant is per site, and is to be multiplied by both coverages. The adsorbate's atoms vibrate harmonically on a rigid slab, with imaginary modes and those under 50 cm⁻¹ raised to that, which understates the entropy of what is loosely bound. They leave out the layer's own vibrations and the entropy of its arrangements.", "°C": [200, 300, 400], "forward": {"rev-vdW-DF2_zero_point_change_to_the_top_eV": -0.05, "rev-vdW-DF2_prefactor_over_the_top_at_300_°C_per_s": "3.3e+12", "log10_rate_constant_per_s": {"rev-vdW-DF2": [-8.6, -4.9, -2.3], "r²SCAN+rVV10": [-9.8, -5.9, -3.2], "optB88-vdW": [-6.7, -3.4, -1.0], "RPBE": [-12.0, -7.7, -4.7], "range": [5.3, 4.3, 3.7], "range_without_RPBE": [3.1, 2.5, 2.2]}}, "backward": {"rev-vdW-DF2_zero_point_change_to_the_top_eV": -0.05, "rev-vdW-DF2_prefactor_over_the_top_at_300_°C_per_s": "1.0e+13", "log10_rate_constant_per_s": {"rev-vdW-DF2": [-8.3, -4.5, -1.9], "r²SCAN+rVV10": [-9.0, -5.1, -2.4], "optB88-vdW": [-8.4, -4.6, -1.9], "RPBE": [-9.2, -5.3, -2.5], "range": [0.9, 0.8, 0.6], "range_without_RPBE": [0.7, 0.6, 0.5]}}}, "in_rev-vdW-DF2": {"apart": {"CN*": "C to 2 Al and 2 Ni; N to 1 Al", "C*": "C to 3 Al and 2 Ni", "N*": "N to 3 Al and 2 Ni"}, "along_the_path": {"before": {"eV_against_the_top_on_the_structures_mesh": -1.94, "parting_C1–N2_Å": 1.19, "bonded": "C to 2 Al and 2 Ni"}, "top": {"eV_against_the_top_on_the_structures_mesh": 0.0, "parting_C1–N2_Å": 1.96, "bonded": "C to 2 Al and 2 Ni; N to 2 Al and 2 Ni"}, "after": {"eV_against_the_top_on_the_structures_mesh": -0.57, "parting_C1–N2_Å": 2.7, "bonded": "C to 2 Al and 2 Ni; N to 2 Al and 2 Ni"}}, "at_the_top": {"bonds_to_the_slab_Å": {"C1–Al(s)": [1.94, 1.94], "C1–Ni(s)": [1.96, 2.04], "N2–Al(s)": [1.88, 1.88], "N2–Ni(s)": [1.95, 2.28]}, "bader_charge_e": -3.14, "bader_charges_e": {"C1": -1.53, "N2": -1.61}, "work_function_eV": {"the_layer_alone": 5.43, "with_it": 5.07}, "wavenumbers_cm-1": "398i 322 438 464 695 770", "to_the_nearest_spectators_Å": ["C1–O(l) 3.01", "C1–O(l) 3.01", "C1–O(l) 3.16"], "structure_Å": "C1 0.00 0.00 0.42; N2 -1.13 -1.60 0.48; Al(s) -1.30 1.44 0.33; Al(s) 1.79 -0.74 0.34; Ni(s) 0.80 1.12 -1.09; Ni(s) -0.59 -0.86 -1.24; Al(s) -2.85 -0.92 0.14; Al(s) 0.08 -2.99 0.16; Ni(s) -2.00 -2.84 -1.22; O(l) 1.72 -2.47 0.42; O(l) -2.90 0.80 0.41; O(l) 1.80 2.55 -0.07"}}, "notes_on_the_results": {"doubts": ["CN*, with the layer, moves an atom of the slab by about 1.58 Å, so it doesn't simply lie on the face as that was cut.", "C*, with the layer, moves an atom of the slab by about 1.28 Å, so it doesn't simply lie on the face as that was cut.", "N*, with the layer, moves an atom of the slab by about 1.44 Å, so it doesn't simply lie on the face as that was cut.", "The top, with the layer, moves an atom of the slab by about 1.33 Å, so it doesn't simply lie on the face as that was cut."]}, "run_times": ["a search for a fragment's layers with the learned potential PET-MAD (80 atoms): 1,300 s on 16 vCPUs (AMD EPYC).", "anneals by molecular dynamics, and relaxations with a learned potential, and not DFT (74 atoms): 142 s on one shared H100.", "relaxations with a learned potential, and not DFT (74 atoms): 2 s on one shared H100.", "rev-vdW-DF2 relaxation of a slab in our DFT code, 5 runs (74 atoms): 39 to 87 s each on 16 vCPUs (AMD EPYC, Intel Xeon).", "rev-vdW-DF2 single point on a slab in our DFT code, with a search for lower electronic states, 4 runs (74 to 76 atoms): 15 to 194 s each on 16 vCPUs (AMD EPYC).", "a search for a fragment's poses with the learned potential PET-MAD (66 atoms): 127 s on 16 vCPUs (AMD EPYC).", "a search for a step's saddles with the learned potential PET-MAD, 2 runs (66 to 76 atoms): 238 to 1,105 s each on 16 vCPUs (AMD EPYC, Intel Xeon).", "a search for a fragment's poses among spectators with the learned potential PET-MAD (76 atoms): 194 s on 16 vCPUs (AMD EPYC).", "rev-vdW-DF2 search for a saddle and its ends in our DFT code, with the learned potential PET-MAD choosing the steps (76 atoms): 347 s on 16 vCPUs (AMD EPYC).", "r²SCAN+rVV10 single point on a slab in our DFT code, with a search for lower electronic states, 2 runs (74 to 76 atoms): 99 to 254 s each on 16 vCPUs (AMD EPYC, Intel Xeon).", "optB88-vdW single point on a slab in our DFT code, with a search for lower electronic states, 2 runs (74 to 76 atoms): 29 to 32 s each on 16 vCPUs (AMD EPYC).", "RPBE single point on a slab in our DFT code, with a search for lower electronic states, 2 runs (74 to 76 atoms): 17 to 72 s each on 16 vCPUs (AMD EPYC, Intel Xeon).", "rev-vdW-DF2 force constants of an adsorbate by finite differences in our DFT code (76 atoms): 104 s on 16 vCPUs (AMD EPYC)."]}